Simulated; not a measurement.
{"formula": "CsTl2YF6", "space_group": "R-3", "property": "band gap", "method": {"name": "HSE06, without phonons or spin–orbit coupling, but for the values that name the coupling", "program": "dft", "known_error": "In our tests on ten halides of Tl or Pb, HSE06 without spin–orbit coupling missed the measured gap by 0.3 eV on average, either way."}, "notes": ["HSE06's band edges were sought on its k-mesh, at points where the ground state's bands lie at or near their edges, and where its own levels pointed to a narrower gap. So a place that symmetry doesn't fix is usually taken from those bands, and is only rough.", "The change that spin–orbit coupling makes to the gap is from HSE06 made self-consistent with it.", "In our tests on five halides of Tl or Pb, HSE06's gap with the coupling was 0.4 to 1.0 eV narrower than the measured one.", "Coordinates of k are in the reciprocal axes of the conventional cell."], "values": {"band_gap_eV": 5.64, "gap_type": "indirect", "valence_top_at": "Γ", "conduction_bottom_at": "zone-boundary point k = (0, 0.5, 1)", "least_direct_gap_eV": 5.88, "least_direct_gap_at": "near k = (0.01, 0.42, 1.06)", "band_gap_with_spin_orbit_eV": 5.45, "least_direct_gap_with_spin_orbit_eV": 5.68}, "structure": {"cell": {"a": 7.024, "c": 15.677}, "sites": [["Cs", "3a", 0, 0, 0], ["Tl", "6c", 0, 0, 0.2717], ["Y", "3b", 0, 0, 0.5], ["F", "18f", 0.0069, 0.2468, 0.5862]], "relaxed_in": "r²SCAN", "starting_structure": "a calculated one from the Alexandria database"}, "ground_state": {"method": "r²SCAN", "program": "dft", "energy_above_hull_meV_per_atom": 49, "band_gap_eV": 4.93, "band_gap_with_spin_orbit_eV": 4.72, "magnetic_order": "none"}, "run_times": {"this_property": ["HSE06 single point with band energies, 2 runs (10 atoms, 3×3×3 k-mesh): 11 s (bands at 2 k-points) and 14 s (bands at 5 k-points) on 16 vCPUs (Intel Xeon).", "HSE06+SOC single point with band energies (10 atoms, 3×3×3 k-mesh, bands at 2 k-points): 45 s on 16 vCPUs (AMD EPYC).", "Together these used 19 vCPU-minutes."]}}